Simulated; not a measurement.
{"formula": "HgGeSe", "space_group": "P3m1", "property": "electric field gradients and quadrupole couplings", "method": {"name": "r²SCAN+rVV10", "program": "dft", "known_error": "These runs use's own PAW data, which differ from the ground state's."}, "notes": ["The gradients are for atoms at rest. Vzz is the tensor's principal value of largest size. A coupling is the size of eQVzz/h, for the isotope's tabulated quadrupole moment Q (Stone, IAEA, INDC(NDS)-0833, 2021).", "Spin–orbit coupling is left out, which can move the gradients at and beside Hg. In our tests it moved some heavy elements' by next to nothing, and Bi's in Bi₂Se₃ by over half.", "We haven't compared a gradient at Hg with measurement, so the known error doesn't cover it.", "The remaining notes are on the crystal's structure and ground state.", "With spin–orbit coupling a gap in r²SCAN+rVV10 is usually too narrow, so it needn't be nearer the real one than the gap without."], "caution": "The crystal's structure or ground state is in some doubt; see the notes after the results.", "structure": {"cell": {"a": 3.623, "c": 7.21}, "sites": [["Hg", "1a", 0, 0, 0], ["Ge", "1b", "1/3", "2/3", 0.3781], ["Se", "1c", "2/3", "1/3", 0.5767]], "relaxed_in": "r²SCAN+rVV10", "starting_structure": "a calculated one from the Alexandria database"}, "values": {"sites": {"Hg": {"Vzz_1e21_V_per_m2": -2.6, "asymmetry": 0.0, "Vzz_axis": "along c", "isotope": "201Hg", "quadrupole_coupling_size_MHz": 24.3, "highest_NQR_line_MHz": 12.2}, "Ge": {"Vzz_1e21_V_per_m2": -7.19, "asymmetry": 0.0, "isotope": "73Ge", "quadrupole_coupling_size_MHz": 34.1, "highest_NQR_line_MHz": 5.68}, "Se": {"Vzz_1e21_V_per_m2": -3.51, "asymmetry": 0.0}}}, "ground_state": {"method": "r²SCAN+rVV10", "program": "dft", "energy_above_hull_meV_per_atom": 97, "magnetic_order": "none"}, "notes_on_the_results": {"notes": ["The remaining notes are on the crystal's structure and ground state.", "Another structure of this formula, one from Alexandria in space group P2_1/m, lies 25 meV per atom below the crystal.", "In r²SCAN+rVV10, a gap as narrow as this crystal's is often half the real one, or less."]}, "run_times": {"this_property": ["r²SCAN+rVV10 single point with electric field gradients (3 atoms, 500 k-points): 8 s on 4 vCPUs (Intel Xeon)."]}}